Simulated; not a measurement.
{"formula": "CaTbCuSe3", "space_group": "Cmcm", "property": "effective masses", "method": {"name": "r²SCAN without spin–orbit coupling or phonons, as the bare bands' conductivity masses, averaged over each edge's carriers at 300 K", "program": "Our DFT code and BoltzTraP2 26.3.1", "known_error": "We have no test with 4f electrons in the core, and in our tests against HSE06 with spin–orbit coupling, r²SCAN's mean masses were 8% off for the electrons of 12 semiconductors and 13% off for the holes of nine, which were mostly too light."}, "notes": ["A carrier's mass is the harmonic mean over directions.", "The distance to the next band is the least at one k-point, among the states within 0.1 eV of the edge.", "Real 4f levels, which are left out, can lie within the gap, and then take the place of a band edge.", "Coordinates of k are in the reciprocal axes of the conventional cell.", "The remaining notes are on the crystal's structure and ground state.", "Tb is calculated as trivalent, with its 4f electrons held in the core, so their moment and levels are left out. Its PAW file is pslibrary's, regenerated with an added f projector that was set by agreement with VASP.", "r²SCAN puts Cu's and Ag's filled d levels too high, so such a compound's gap is typically 0.6 to 1.1 eV too narrow, and can close."], "structure": {"cell": {"a": 3.997, "b": 13.182, "c": 10.644}, "sites": [["Ca", "4c", 0, 0.2434, 0.25], ["Tb", "4a", 0, 0, 0], ["Cu", "4c", 0, 0.5243, 0.25], ["Se", "4c", 0, 0.9125, 0.25], ["Se", "8f", 0, 0.3577, 0.5742]], "relaxed_in": "r²SCAN", "starting_structure": "a calculated one from the Alexandria database"}, "values": {"electron_mass_mₑ": 0.68, "electron_masses_by_direction_mₑ": {"along a": 0.35, "along c": 1.1, "along b": 1.5}, "electron_density_of_states_mass_mₑ": 0.89, "effective_density_of_conduction_states_at_300_K_per_cm3": 2.1e+19, "conduction_bottom_at": "zone-boundary point k = (0, 1, 0)", "distance_to_the_next_conduction_band_eV": 0.32, "hole_mass_mₑ": 0.89, "hole_masses_by_direction_mₑ": {"along c": 0.51, "along a": 1.1, "along b": 2.1}, "hole_density_of_states_mass_mₑ": 1.1, "effective_density_of_valence_states_at_300_K_per_cm3": 2.9e+19, "valence_top_at": "Γ", "distance_to_the_next_valence_band_eV": 0.0}, "ground_state": {"method": "r²SCAN", "program": "our DFT code", "energy_above_hull_meV_per_atom": 0, "magnetic_order_without_4f_moments": "none"}, "run_times": {"this_property": ["Our DFT code, r²SCAN single point with band energies, 2 runs (12 atoms, 48 k-points): 25 s (bands at 36 k-points) and 38 s (bands at 50 k-points) on 4 vCPUs (Intel Xeon).", "Our DFT code, r²SCAN single point with band energies, 4 runs (12 atoms, 48 k-points): from 21 s (bands at 250 k-points) to 30 s (bands at 320 k-points) on 16 vCPUs (Intel Xeon), summing to 96 s.", "BoltzTraP2, band interpolation and Boltzmann transport (12 atoms, 6 bands, 429 irreducible k-points): 15 s on 4 vCPUs (AMD EPYC).", "Together these used 31 vCPU-minutes."]}}